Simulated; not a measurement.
{"formula": "CaMnPtGe2", "space_group": "I-4m2", "property": "orbital make-up of the electronic states", "method": {"name": "r²SCAN, with Löwdin's projections of the states", "program": "our DFT code", "known_error": "In our tests on 61 crystals, our DFT code and VASP agreed within 0.05 eV on a centre and 1 point on a share nine times in ten, but another choice of orbitals often changes a share by 10 to 60% of itself, and typically moves a centre by 0.1 eV, or by 0.3 for an early metal's d and 0.7 for a metal's p."}, "notes": ["Our DFT code projects the states on free atoms' orbitals, made orthogonal by Löwdin's method, and our own script averages over energy, so counts and shares are approximate.", "A shell's centre is the mean energy of the middle 80% of its filled states, over all its element's atoms, and its marks are the means around their 10% and 90% points. Its count includes its share of the bonds, so a formally empty shell has one too.", "Energies are from the Fermi level, and states are counted down to −12 eV, or −17 for Ge 4s and Ge 4p. A shell may have gaps between its marks, so its centre is a mean and needn't be a level. Weight in a distant band can pull a mark far out, and the centre too.", "Densities of states are of both spins, and are converged to about 5%, except beside narrow peaks and in dips. Those at the Fermi level are averaged over about 0.1 eV, so beside a steep edge they take in its tail.", "The rest of the states lies in shells that aren't named, such as most elements' outer s, or in no orbital, as between the atoms. Most metals' empty p shells aren't projected on, so their neighbours' counts and shares take in part of that weight.", "The empty d shell of Ca is projected on for the shares, and not for the counts.", "The d shell of Ca is wide enough to take in part of the neighbours' states, so its weight at the Fermi level can be too high.", "These states are calculated without spin–orbit coupling, which would split Pt 5d.", "The remaining notes are on the crystal's structure and ground state.", "r²SCAN can give a metal moments that are too large, or that the real one lacks, and can choose the wrong order."], "caution": "The crystal's structure or ground state is in some doubt; see the notes after the results.", "values": {"filled_shells": {"Mn 3d": {"electrons_per_atom": 5.6, "centre_eV": -3.08, "lower_mark_eV": -4.8, "upper_mark_eV": -1.1}, "Pt 5d": {"electrons_per_atom": 9.1, "centre_eV": -3.86, "lower_mark_eV": -5.5, "upper_mark_eV": -1.8}, "Ge 4s": {"electrons_per_atom": 1.5, "centre_eV": -9.23, "lower_mark_eV": -11.0, "upper_mark_eV": -3.2}, "Ge 4p": {"electrons_per_atom": 3.4, "centre_eV": -3.4, "lower_mark_eV": -6.5, "upper_mark_eV": -0.8}}, "states_at_the_fermi_level_per_eV_per_atom": 0.31, "mean_states_per_eV_per_atom_in_ranges_from_the_fermi_level": {"−1.5 to 0 eV": 0.47, "−0.3 to 0 eV": 0.38, "0 to 0.3 eV": 0.28, "0 to 1.5 eV": 0.44}, "shares_at_the_fermi_level_percent": {"Ge 4p": 34, "Mn 3d": 24, "Pt 5d": 19, "Ca 3d": 12, "Ge 4s": 4, "the rest": 7}, "states_at_the_fermi_level_per_eV_per_atom_of_its_element": {"Ca 3d": 0.18, "Mn 3d": 0.37, "Pt 5d": 0.29, "Ge 4s": 0.028, "Ge 4p": 0.27}}, "structure": {"cell": {"a": 4.117, "c": 10.857}, "sites": [["Ca", "2a", 0, 0, 0], ["Mn", "2c", 0, 0.5, 0.25], ["Pt", "2d", 0, 0.5, 0.75], ["Ge", "4e", 0, 0, 0.3855]], "relaxed_in": "r²SCAN", "starting_structure": "a calculated one from the Alexandria database"}, "ground_state": {"method": "r²SCAN", "program": "our DFT code", "energy_above_hull_meV_per_atom": 0, "magnetic_order": "antiferromagnetic"}, "notes_on_the_results": {"notes": ["Within 1.5 eV of the Fermi level the density of states, per eV and atom and averaged over about 0.1 eV, is highest (0.81) at +1.45 eV. Within 1.5 eV of the Fermi level it is lowest (0.27) at +0.10 eV.", "The remaining notes are on the crystal's structure and ground state.", "In its magnetic order, a distortion strains the crystal by up to 0.4%, which is averaged out in the structure that is given."]}, "run_times": {"this_property": ["Our DFT code, r²SCAN single point with density of states, 2 runs (10 atoms, 405 k-points, 2,601-point k-mesh for the density of states, spin-polarised): 2.0 min each on 16 vCPUs (AMD EPYC).", "Of these, the runs added for the analysis of the shells (methods run: r²SCAN) used 32 vCPU-minutes.", "Of these, the runs added for the analysis of the Fermi level (methods run: r²SCAN) used 32 vCPU-minutes.", "A calculation may also rest on runs that weren't added for it."]}}